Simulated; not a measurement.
{"formula": "BaSeS", "space_group": "Cccm", "property": "electric field gradients and quadrupole couplings", "method": {"name": "r²SCAN+rVV10", "program": "dft", "known_error": "In our tests on 74 crystals, 83 quadrupole couplings of various elements lay typically 10% from the measured ones, and within 25% four times in five, though small ones can be far off."}, "notes": ["The gradients are for atoms at rest. Vzz is the tensor's principal value of largest size. A coupling is the size of eQVzz/h, for the isotope's tabulated quadrupole moment Q (Stone, IAEA, INDC(NDS)-0833, 2021). A site's number counts its element's sites in the structure's order."], "caution": "Some of these results are doubtful; see the notes after them.", "values": {"sites": {"Ba1": {"Vzz_1e21_V_per_m2": 8.97, "asymmetry": 0.04, "isotope": "137Ba", "quadrupole_coupling_size_MHz": 51.2, "highest_NQR_line_MHz": 25.6}, "Ba2": {"Vzz_1e21_V_per_m2": 5.33, "asymmetry": 0.9, "isotope": "137Ba", "quadrupole_coupling_size_MHz": 30.4, "highest_NQR_line_MHz": 17.1}, "Se1": {"Vzz_1e21_V_per_m2": 69.9, "asymmetry": 0.05}, "Se2": {"Vzz_1e21_V_per_m2": 71.4, "asymmetry": 0.0}, "S1": {"Vzz_1e21_V_per_m2": 18.5, "asymmetry": 0.01, "Vzz_axis": "towards a neighbouring Se", "isotope": "33S", "quadrupole_coupling_size_MHz": 31.1, "highest_NQR_line_MHz": 15.6}, "S2": {"Vzz_1e21_V_per_m2": 15.2, "asymmetry": 0.72, "Vzz_axis": "at 24° to its shortest bond (to Se)", "isotope": "33S", "quadrupole_coupling_size_MHz": 25.5, "highest_NQR_line_MHz": 13.8}}}, "structure": {"cell": {"a": 4.678, "b": 27.133, "c": 8.661}, "sites": [["Ba", "4a", 0, 0, 0.25], ["Ba", "8h", 0, 0.3335, 0.25], ["Se", "4e", 0.25, 0.25, 0], ["Se", "8l", 0.2468, 0.4132, 0], ["S", "4d", 0, 0.5, 0], ["S", "8l", 0.0069, 0.8333, 0]], "relaxed_in": "r²SCAN+rVV10", "starting_structure": "a calculated one from the Alexandria database"}, "ground_state": {"method": "r²SCAN+rVV10", "program": "dft", "energy_above_hull_meV_per_atom": 91, "magnetic_order": "none"}, "notes_on_the_results": {"notes": ["By Löwdin's projections, S1's p orbital along the axis of Vzz holds 1.26 electrons, and the two across it 1.70 each on average; S2's p orbital along the axis of Vzz holds 1.26 electrons, and the two across it 1.63 each on average. These counts move charge from anions to cations, so they compare only between sites with like neighbours, and to about 0.03 electron. In our tests such counts followed large changes of a gradient, but not always those of about 10%.", "Where the asymmetry is near 1, Vzz's sign and axis say little.", "The remaining notes are on the crystal's structure and ground state.", "At its size, the gap in r²SCAN+rVV10 is typically 20 to 40% too narrow, by our tests, and can be under half the real one."]}, "run_times": {"this_property": ["r²SCAN+rVV10 single point with electric field gradients (18 atoms, 135 k-points): 15 s on 16 vCPUs (AMD EPYC).", "r²SCAN+rVV10 single point (18 atoms, 135 k-points): 24 s on 16 vCPUs (AMD EPYC).", "Together these used 10 vCPU-minutes."]}}